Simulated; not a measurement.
{"formula": "MnSiO3", "space_group": "C2/c", "property": "relaxed structure and ground state", "method": {"name": "vdW-DF3-opt2", "program": "VASP 6.6.1", "in_general": "The crystal is relaxed with density functional theory in VASP, a plane-wave PAW code, using vdW-DF3-opt2, a nonlocal van der Waals functional, with spin. DFT starts from a learned potential's guess (PET-MAD or PET-OMat) where that lies near the starting structure, and from the starting structure too where the guess goes far. A few collinear magnetic orders are tried wherever a moment survives, and the relaxation keeps the starting symmetry unless such an order lowers it. All this is at 0 K, for perfectly ordered crystals, without zero-point energy, spin–orbit coupling or a Hubbard U. VASP gives the energies, forces and stresses, and our own optimiser moves the atoms and the cell, with the stress corrected for the finite cutoff.", "caveats": ["This functional's exchange is a GGA's, which makes a magnetic insulator's gap far too narrow, or closes it. In our test rev-vdW-DF2 gave NiCl₂ 1.0 eV, where HSE06 gave 4.2."]}, "notes": ["This functional's exchange is a GGA's, which makes a magnetic insulator's gap far too narrow, or closes it. In our test rev-vdW-DF2 gave NiCl₂ 1.0 eV, where HSE06 gave 4.2."], "values": {"volume_Å3_per_atom": 11.61, "density_g_per_cm3": 3.75, "formation_energy_eV_per_atom": -2.337, "band_gap_eV": 1.83, "least_direct_gap_eV": 1.83, "magnetic_order": "antiferromagnetic", "net_spin_moment_μB_per_formula_unit": 0.0, "largest_atomic_spin_moment_μB": 4.05}, "structure": {"cell": {"a": 9.889, "b": 9.367, "c": 5.316, "beta": 109.47}, "sites": [["Mn", "4e", 0, 0.1107, 0.25], ["Mn", "4e", 0, 0.758, 0.25], ["Si", "8f", 0.1987, 0.4168, 0.2358], ["O", "8f", 0.1252, 0.0835, 0.6549], ["O", "8f", 0.125, 0.2633, 0.131], ["O", "8f", 0.1441, 0.4708, 0.4814]], "relaxed_in": "vdW-DF3-opt2", "starting_structure": "a measured one from the Crystallography Open Database", "before_relaxation": {"space_group": "P2_1/c", "cell": {"a": 9.627, "b": 9.179, "c": 5.298, "beta": 103.29}, "sites": [["Mn", "4e", 0.2465, 0.0181, 0.4757], ["Mn", "4e", 0.249, 0.6507, 0.4809], ["Si", "4e", 0.0498, 0.1646, 0.805], ["Si", "4e", 0.4569, 0.1615, 0.2431], ["O", "4e", 0.1017, 0.2106, 0.1166], ["O", "4e", 0.1226, 0.659, 0.768], ["O", "4e", 0.1294, 0.0185, 0.7544], ["O", "4e", 0.3709, 0.6587, 0.1921], ["O", "4e", 0.3794, 0.0058, 0.2156], ["O", "4e", 0.3976, 0.2367, 0.4846]]}}, "measured": ["The calculation began from the structure of COD 1544671 (Tokonami et al., Mineralogical Journal 9, 424, 1979)."], "notes_on_the_results": {"notes": ["Relaxed MnSiO₃: space group C2/c, 20 atoms in the primitive cell, 11.61 Å³ per atom, 3.75 g/cm³", "The crystal began in space group P2_1/c with 40 atoms in the primitive cell, and ended within 0.03 Å of this higher symmetry.", "Neighbours: Mn1 has 6 O (2 at 2.11, 2 at 2.12 and 2 at 2.35 Å) [MnO₆ octahedron, uneven bonds, angles 78 to 101°]. Mn2 has 4 O (2 at 2.00 and 2 at 2.10 Å) [MnO₄, with angles of 90, 92, 96 and 169°]. Si has 4 O at 1.62 to 1.66 Å [SiO₄ tetrahedron, angles 107 to 115°]. O1 has 1 Si at 1.64 Å and 3 Mn (1 at 2.10, 1 at 2.11 and 1 at 2.35 Å). O2 has 1 Si at 1.62 Å and 2 Mn at 2.00 and 2.12 Å. O3 has 2 Si at 1.65 and 1.66 Å (138° apart). The shortest Mn–Mn distance is 2.93 Å, Si–Si 3.08 Å and Mn–Si 3.14 Å.", "DFT ends in this structure both from the starting structure and from a learned potential's guess.", "Formation energy: −2.337 eV per atom, from antiferromagnetic fcc Mn (space group Fm-3m, not its usual form), Si (space group Fd-3m) and O₂ molecules.", "Magnetism: antiferromagnetic, with no net moment. Spins are opposed in all of the Mn1–Mn2 pairs at 2.93 Å and in all at 3.30 Å. The moments within atomic spheres, whose radii are about 0.4 of each atom's shortest bond and so grow with it, are Mn2 ±3.85, Mn1 ±4.05 μB.", "This is the lowest state found from 40 collinear starts. On one structure close to the final one, rougher runs with fewer k-points give the states these energies in meV per Mn, by the share of pairs that are opposed: this order (all of Mn1–Mn2 at 2.93 Å, all at 3.30 Å and all of Mn2–Mn2 at 4.77 Å), −97; all of Mn1–Mn2 at 2.93 Å, all at 3.30 Å and half of Mn2–Mn2 at 4.77 Å, −96; all of Mn1–Mn2 at 2.93 Å, all at 3.30 Å and none of Mn2–Mn2 at 4.77 Å, −96; parallel, 0. With each relaxed and with the full k-points, this state lies 69 meV per Mn below parallel spins. The list leaves out further states, from −92 up.", "Band gap (vdW-DF3-opt2): 1.83 eV, direct. That is in the zone of the magnetic cell, which is twice as large as the crystal's primitive cell and folds its bands."]}, "run_times": {"this_calculation": ["The learned potential PET-OMat, first guess at the structure, which DFT may not use (40 atoms): 13 s on 4 vCPUs (Intel Xeon).", "VASP, vdW-DF3-opt2 single point, 44 runs (spin-polarised): from 2.7 min (40 atoms, 12 k-points, light settings) to 25 min (80 atoms, 16 k-points, light settings) on 32 vCPUs, summing to 3.8 h.", "The learned potential PET-OMat, finite-difference Hessian to precondition DFT's relaxation, 8 runs (40 atoms): 14 to 17 s each on 4 vCPUs (AMD EPYC), summing to 2.1 min.", "VASP, vdW-DF3-opt2 relaxation, 8 runs (40 atoms, spin-polarised): from 11 min (12 k-points, 3 steps) to 45 min (12 k-points, 11 steps) on 32 vCPUs, summing to 3.4 h.", "VASP, vdW-DF3-opt2 single point with band energies (40 atoms, 54 k-points, bands at 95 k-points, spin-polarised): 38 min on 32 vCPUs (Intel Xeon).", "Together these used 249 vCPU-hours."]}}